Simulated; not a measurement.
{"formula": "Zr3FeZn2", "space_group": "P4/mmm", "property": "Bader charges", "method": {"name": "r²SCAN, with Bader's analysis of the density", "program": "our DFT code", "known_error": "In our tests on over 100 crystals, our DFT code's and VASP's mean charges of an element differed by 0.01 e in the median, and by about 0.3 e at most, in perchlorates, where our DFT code's match a calculation with all the electrons."}, "notes": ["Sites are numbered by element in the order of the structure's list, and are given only where an element's atoms differ by 0.05 e or more.", "A Bader charge is not an oxidation state: in a salt it's usually smaller, and in an alloy it also counts how the atoms share the space.", "Our own script averages the atoms' charges, and gives any maximum of the density on a bond between two like atoms of a non-metal or metalloid to those atoms.", "Electrons between the atoms, as in an electride, count as an atom's unless the density has a maximum there.", "The remaining notes are on the crystal's structure and ground state.", "r²SCAN puts the magnetic metals Cr, Fe and Co too low in energy beside many of their compounds, so one that has been made can seem unstable, most of all where that element is among its competing phases.", "r²SCAN can give a metal moments that are too large, or that the real one lacks, and can choose the wrong order."], "structure": {"cell": {"a": 3.287, "c": 9.882}, "sites": [["Zr", "1a", 0, 0, 0], ["Zr", "2g", 0, 0, 0.3447], ["Fe", "1d", 0.5, 0.5, 0.5], ["Zn", "2h", 0.5, 0.5, 0.1715]], "relaxed_in": "r²SCAN", "starting_structure": "a calculated one from the Alexandria database"}, "values": {"mean_charges_e": {"Zr": 1.18, "Fe": -1.33, "Zn": -1.1}, "charges_of_unlike_sites_e": {"Zr1": 1.12, "Zr2": 1.21}, "mean_basin_volumes_Å3": {"Zr": 16.0, "Fe": 19.1, "Zn": 19.9}}, "ground_state": {"method": "r²SCAN", "program": "our DFT code", "energy_above_hull_meV_per_atom": 32, "magnetic_order": "antiferromagnetic"}, "run_times": {"this_property": ["Our DFT code, r²SCAN single point with Bader charges (12 atoms, 484 k-points, spin-polarised): 30 s on 16 vCPUs (AMD EPYC)."]}}